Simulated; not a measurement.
{"material": "amorphous Ni₄₄Ti₂₇Al₁₉P₁₀", "nominal_atomic_percent": {"Al": 19.0, "Ni": 44.0, "P": 10.0, "Ti": 27.0}, "how_its_cells_were_made": "The learned potential PET-MAD-S 1.6 cooled 6 melts of about 100 atoms (starting temperature 1900 to 2000 K) at 20 to 22 K/ps, with its pressure corrected to DFT's, to 45% of their starting temperature, and then to 300 K in a few ps. VASP, in r²SCAN at one k-point, without spin, then relaxed each glass's atoms and volume at 0 K. So fast a quench leaves more disorder than a real glass has, and the composition may really crystallise or unmix.", "cells": 6, "density": {"method": "The volume that VASP's r²SCAN gave after the learned potential's quench.", "known_error": "Against 31 measured amorphous metals it was 3% high on average, and its root-mean-square error in a change was 9%.", "g_per_cm3": 5.99}, "resistivity": {"method": "Calculated by the Kubo–Greenwood formula, in r²SCAN without spin, by our plane-wave PAW DFT code, at 500 eV on a shifted 3×3×3 mesh. The formula's delta function is broadened to a half-width of 0.1 eV at 1/e of its height. The cells' conductivities are averaged over the axes and then over the cells. The structure is VASP's relaxed one, with no thermal motion, so the temperature enters only by the Fermi function. Spin–orbit coupling, localisation beyond the cell, and a real sample's impurities, voids and surfaces are left out.", "known_error": "It narrowly missed our bar on 93 measured amorphous metals with under 40% of Mn, Fe and Co. It was about 10% low on average, and the root-mean-square error of the logarithm was 26% (32% among films), against 53% for one constant. By a split made afterwards, the 71 that are based on transition metals give 21% against 28%, with 83% of clearly different pairs in the right order, where our bar is 85%. All ten that measure over 300 µΩ cm came out at 0.4 to 0.7 of that. Only one of the 93 held nitrogen, and none was a boride or phosphide of an early transition metal.", "numerical_tests": "In tests on other cells, a 4×4×4 mesh moved seven resistivities by −2 to +7%. In PBEsol, 200 atoms moved three glasses' by about 1%, and raised a better conductor's by 19%. Our own sum on VASP's matrix elements agreed within 3% in three cells, in r²SCAN and PBEsol.", "cautions": ["Some of these results are doubtful; see the notes after them."], "at_300_k_microohm_cm": 200.0, "its_standard_error_over_the_cells": 5.0, "by_cell_microohm_cm": {"1": 196.0, "2": 220.0, "3": 185.0, "4": 209.0, "5": 189.0, "6": 205.0}, "at_other_broadenings_microohm_cm": {"0.05 eV": 204.0, "0.2 eV": 196.0, "0.4 eV": 191.0}, "notes_on_the_results": {"cautions": ["In cell 5, Bragg reflections are stronger than in most of our glasses, and such partial order can lower the resistivity.", "In cells 2 and 4, the program found no broadening at which the conductivity is level at 300 K.", "Among the checked alloys that were calculated at 100 to 200 µΩ cm, one constant did as well as this method (22%), so a small difference from another such alloy may not be real."]}}, "thermal_conductivity": {"method": "The electrons' part is from the same Kubo–Greenwood sums, in r²SCAN without spin, by our plane-wave PAW DFT code. The vibrations' part is by the harmonic theory of Allen and Feldman, in r²SCAN without spin, by our plane-wave PAW DFT code. That relaxed the atoms of cells 1 and 2 again, and found the force constants by perturbation theory, at 500 eV and Γ with the levels smeared by 0.2 eV. They were interpolated to 4×4×4 wavevectors, and the theory's delta function was given a standard deviation of 0.67 to 0.71 meV. The structure is frozen at every temperature. Anharmonicity and the long free paths of sound waves are left out.", "known_error": "It failed our check on 17 totals from laboratories, with a root-mean-square error of the logarithm of 44%, against 42% for a guess from one resistivity for all. Without one paper's three Fe–Sn films, whose values are indirect, those are 27 and 39%. By a split made afterwards, the seven non-magnetic ones, all bulk glasses of Zr or Pd, give 9 and 15%, but are too few to judge by. The electrons' part has the resistivity's error. In five non-magnetic glasses the vibrations' part was 0.4 to 0.8 of what the measured total leaves after the Wiedemann–Franz law. Only room temperature was compared.", "total_at_300_k_w_per_m_k": 4.37, "electrons_part_at_300_k_w_per_m_k": 3.64, "their_lorenz_number_v2_per_k2": 2.43e-08, "vibrations_part_at_300_k_w_per_m_k": 0.73, "total_by_temperature_w_per_m_k": {"100 K": 1.74, "150 K": 2.47, "200 K": 3.13, "250 K": 3.76, "300 K": 4.37, "400 K": 5.59, "500 K": 6.8, "600 K": 8.03}}, "thermopower": {"method": "The same Kubo–Greenwood sums, in r²SCAN without spin, by our plane-wave PAW DFT code.", "known_error": "It isn't converged in the mesh or the broadening, and halving or doubling that flipped its sign in about a third of 270 alloys. In three papers' nine glasses, eight of them based on Ca or Ga, its sign was right, and its root-mean-square error was 4 µV/K, against 6 for guessing zero. It didn't follow their changes with composition.", "at_300_k_microvolt_per_k": 2.1, "its_standard_error_over_the_cells": 2.0, "at_other_broadenings_microvolt_per_k": {"0.05 eV": 2.1, "0.2 eV": 1.1}}, "density_of_states": {"method": "Our sums over the same levels, in r²SCAN without spin, by our plane-wave PAW DFT code, each broadened by exp(−x²/s²) with s = 0.15 eV, and counting both spins.", "known_error": "It wasn't checked against measurements. A measured Sommerfeld coefficient is larger than the bare one, by the electrons' coupling to vibrations and spins.", "at_the_fermi_level_per_ev_and_atom": 0.65, "bare_sommerfeld_coefficient_mj_per_k2_and_mole_of_atoms": 1.5, "by_depth_below_the_fermi_level_per_ev_and_atom": {"0.5 eV": 0.72, "1 eV": 0.99, "1.5 eV": 1.52, "2 eV": 1.66, "2.5 eV": 1.7, "3 eV": 1.63, "3.5 eV": 1.12, "4 eV": 0.64, "4.5 eV": 0.45, "5 eV": 0.41, "5.5 eV": 0.35, "6 eV": 0.31, "6.5 eV": 0.25, "7 eV": 0.19, "7.5 eV": 0.13, "8 eV": 0.12}}, "thermodynamics": {"method": "Our harmonic sums over the modes of cells 1 and 2, in r²SCAN without spin, by our plane-wave PAW DFT code, at constant volume and with no part for electrons or spins.", "known_error": "They weren't checked against measurements. They leave out anharmonicity, expansion, the glass transition and the configurational entropy.", "heat_capacity_j_per_g_k": {"100 K": 0.262, "150 K": 0.365, "200 K": 0.423, "250 K": 0.456, "300 K": 0.477, "400 K": 0.499, "500 K": 0.51, "600 K": 0.516}, "vibrational_entropy_at_300_k_j_per_k_and_mole_of_atoms": 27.6, "zero_point_energy_mev_per_atom": 41.4}, "run_times": ["r²SCAN ground state and Kubo–Greenwood sums in our DFT code, 6 runs (97 to 103 atoms): 156 to 212 s each on 16 vCPUs (AMD EPYC).", "r²SCAN relaxation, perturbation theory and Allen–Feldman sums in our DFT code, 2 runs (97 to 103 atoms): 595 to 629 s each on 16 vCPUs (AMD EPYC)."]}